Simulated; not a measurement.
{"formula": "BaVF4", "space_group": "Cmcm", "property": "Bader charges", "method": {"name": "r²SCAN+U (U = 1 eV on V), with Bader's analysis of the density", "program": "our DFT code", "known_error": "In our tests on over 100 crystals, our DFT code's and VASP's mean charges of an element differed by 0.01 e in the median, and by about 0.3 e at most, in perchlorates, where our DFT code's match a calculation with all the electrons."}, "notes": ["A Bader charge is not an oxidation state: in a salt it's usually smaller, and in an alloy it also counts how the atoms share the space.", "Our own script averages the atoms' charges, and gives any maximum of the density on a bond between two like atoms of a non-metal or metalloid to those atoms.", "The remaining notes are on the crystal's structure and ground state.", "In our tests on five chlorides and bromides, the gap in r²SCAN with a U was up to 1.5 eV too narrow. We have tested no fluoride, whose gap may be several eV too narrow.", "r²SCAN+U can choose the wrong magnetic order, or give one to a crystal that really has none."], "values": {"mean_charges_e": {"Ba": 1.74, "V": 1.61, "F": -0.84}, "mean_basin_volumes_Å3": {"Ba": 24.3, "V": 10.0, "F": 14.2}}, "structure": {"cell": {"a": 4.235, "b": 14.64, "c": 5.887}, "sites": [["Ba", "4c", 0, 0.3518, 0.25], ["V", "4c", 0, 0.0956, 0.25], ["F", "4a", 0, 0, 0], ["F", "4c", 0, 0.5924, 0.25], ["F", "8f", 0, 0.1912, 0.5033]], "relaxed_in": "r²SCAN+U (U = 1 eV on V)", "starting_structure": "a calculated one from the Alexandria database"}, "ground_state": {"method": "r²SCAN+U", "program": "our DFT code", "energy_above_hull_meV_per_atom": 21, "magnetic_order": "antiferromagnetic"}, "notes_on_the_results": {"notes": ["The remaining notes are on the crystal's structure and ground state.", "The crystal lies 21 meV per atom above another structure of this formula, one built by analogy in space group Cmc2_1."]}, "run_times": {"this_property": ["Our DFT code, r²SCAN+U single point with Bader charges (24 atoms, 120 k-points, spin-polarised): 33 s on 16 vCPUs (AMD EPYC)."]}}